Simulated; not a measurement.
{"formula": "SrLaNi4Si2", "space_group": "P-6m2", "property": "electric field gradients and quadrupole couplings", "method": {"name": "r²SCAN", "program": "our DFT code", "known_error": "In our tests on 74 crystals, 83 quadrupole couplings of various elements lay typically 10% from the measured ones, and within 25% four times in five, though small ones can be far off."}, "notes": ["The gradients are for atoms at rest. Vzz is the tensor's principal value of largest size. A coupling is the size of eQVzz/h, for the isotope's tabulated quadrupole moment Q (Stone, IAEA, INDC(NDS)-0833, 2021). A site's number counts its element's sites in the structure's order."], "caution": "Some of these results are doubtful; see the notes after them.", "structure": {"cell": {"a": 4.013, "c": 10.254}, "sites": [["Sr", "1a", 0, 0, 0], ["La", "1d", "1/3", "2/3", 0.5], ["Ni", "2g", 0, 0, 0.2947], ["Ni", "2h", "1/3", "2/3", 0.2191], ["Si", "2i", "2/3", "1/3", 0.2549]], "relaxed_in": "r²SCAN", "starting_structure": "a calculated one from the Open Quantum Materials Database"}, "values": {"sites": {"Sr": {"Vzz_1e21_V_per_m2": -9.86, "asymmetry": 0.0, "isotope": "87Sr", "quadrupole_coupling_size_MHz": 72.7, "highest_NQR_line_MHz": 12.1}, "La": {"Vzz_1e21_V_per_m2": -18.4, "asymmetry": 0.0, "Vzz_axis": "along c (towards a neighbouring Ni)", "isotope": "139La", "quadrupole_coupling_size_MHz": 91.7, "highest_NQR_line_MHz": 19.6}, "Ni1": {"Vzz_1e21_V_per_m2": 4.53, "asymmetry": 0.0, "isotope": "61Ni", "quadrupole_coupling_size_MHz": 17.7, "highest_NQR_line_MHz": 8.87}, "Ni2": {"Vzz_1e21_V_per_m2": 5.28, "asymmetry": 0.0, "isotope": "61Ni", "quadrupole_coupling_size_MHz": 20.7, "highest_NQR_line_MHz": 10.3}, "Si": {"Vzz_1e21_V_per_m2": 4.45, "asymmetry": 0.0}}}, "ground_state": {"method": "r²SCAN", "program": "our DFT code", "energy_above_hull_meV_per_atom": 15, "magnetic_order": "none"}, "notes_on_the_results": {"notes": ["The gradient at Ni1 and Ni2 is less sure than the known error says. In our repeats of gradients over 0.3 × 10²¹ V/m² that passed our other checks, our DFT code's and VASP's sizes differed by over a quarter at 17 of 48 sites of Ni and 12 of 44 of Ir, against 4% of all others.", "At Sr, Ni1, Ni2 and Si, a coarser mesh of k-points may change the gradient by up to a quarter, or by 0.04 × 10²¹ V/m² where it is small."]}, "run_times": {"this_property": ["Our DFT code, r²SCAN single point with electric field gradients (8 atoms, 3,200 k-points): 21 s on 16 vCPUs (AMD EPYC).", "Our DFT code, r²SCAN single point with electric field gradients (8 atoms, 1,792 k-points): 40 s on 4 vCPUs (AMD EPYC).", "Together these used 8.3 vCPU-minutes."]}}